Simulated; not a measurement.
{"material": "A free film of monoclinic (P2₁/c) Hf0.5Zr0.5O2 with (100) faces, 6 layers of cations thick, at its crystal's own lattice, with 2 × (O replaced by 2 F) on each face of the cell", "series": ["A free film of monoclinic (P2₁/c) Hf0.5Zr0.5O2 with (100) faces, 6 layers of cations thick, at its crystal's own lattice, with both faces ended alike. What changes is the ending.", "A free film of Hf0.5Zr0.5O2 with faces that come from the fluorite cube's {100}, 6 layers of cations thick, at its crystal's own lattice, with 2 × (O replaced by 2 F) on each face of the cell. What changes is the phase and its face.", "A free film of a compound in the phase monoclinic (P2₁/c) with (100) faces, 6 layers of cations thick, at its crystal's own lattice, with 2 × (O replaced by 2 F) on each face of the cell. What changes is the compound.", "A free film of monoclinic (P2₁/c) Hf0.5Zr0.5O2 with (100) faces, 6 layers of cations thick, at its crystal's own lattice, with n × (O replaced by 2 F) on each face of the cell. What changes is the number n."], "method": "Plane-wave PAW DFT in VASP 6.6.1, with static nuclei and a 600 eV cutoff, on a neutral periodic film of Hf6Zr6O20F8 with 14 Å of vacuum and a dipole correction. It was cut from the crystal's r²SCAN+rVV10 structure (indexed on a cell of 5.107, 5.209 and 5.268 Å at 90.0°, 99.2° and 90.0°), with a face of 5.209 × 5.268 Å at 90.0°. Hf and Zr fill alternate planes, which cross the film. Energies are on a 2×2 k-mesh that is shifted off Γ. Levels are on a 2×2 one with Γ, which can miss a band's edge, and so are HSE06's energies, as differences from r²SCAN+rVV10's. One-shot HSE06 is HSE06's energy and levels on r²SCAN+rVV10's orbitals, without self-consistency. There is no vibrational energy, substrate or electrode. The learned potential PET-MAD, with an electrostatic term of ours, relaxed 519 arrangements of a face on 1 cut of the crystal, with the inside held, and then 39 whole films. It also relaxed 1 start made from the forms that like films take at another thickness or strain, in a smaller cell or in a like compound, or from its own with Hf and Zr exchanged. This film comes from such a start. With steps from PET-MAD, r²SCAN+rVV10 relaxed 5 structures, and this is the lowest that keeps the phase. The others ended +1.60, +1.91, +2.00 and +2.04 eV from it. No larger cell was searched, and no other phase unless this film or a like one fell into it. Every atom was free, with no symmetry. The other functionals' values are single points on that structure and on its crystal's. By our own marks, a film keeps its phase if at most a twentieth of its middle layers' bonds break, as few are new, and as vectors they lie within 0.42 Å of the crystal's on average. A bond that moves by over 1.2 Å counts as broken.", "known_errors": ["We have no measured energy for this sort of ending.", "The crystals' ionisation energies in HSE06, one-shot or self-consistent, against 9 from photoemission on oxides and GaN: 7% off on average (our mark is 10%), and 3 are too large in size; the changes between them are 71% off (mark 50%), and 24 of 27 go the right way. This missed our marks.", "A search with twice the effort, from another seed, found a lower form, by over 0.02 J/m², in 3 of 34 films with an ending or moved ions that keep their phase. The largest gain was 0.09 J/m², or 8% of their mean surface energy.", "The records give the forms so found, but a film with no such start may have missed as much.", "In PBEsol, Quantum ESPRESSO's energies for each area differ from VASP's by 1.1% on average, in 82 of our bare films.", "On average over the 306 of our bare Hf0.5Zr0.5O2 films that had both, one-shot HSE06 differs from self-consistent HSE06 by 0.2% in the energy for each area, +0.05 eV (+0.6%) in the ionisation energy and +0.13 eV (+2.4%) in the gap."], "thickness_at_the_crystal's_density_nm": 1.51, "r²SCAN+rVV10_phase": "Of the 44 bonds that its middle has as cut, it has broken 0, and it has made 0 new. As vectors they lie 0.01 Å from the crystal's. The coordination there is 6.7. So it keeps its phase.", "energies": {"about": "The film's energy over that of its crystal and the gases, for the area of its two faces, so it's their mean. The cell takes up 8 HF and gives off 4 H2O, as free molecules at 0 K.", "surface_energy_J_per_m2": {"r²SCAN+rVV10": -1.327, "r²SCAN": -1.471, "PBEsol": -1.231, "LDA": -1.371, "one-shot HSE06": -1.344, "HSE06": -1.348}, "the_compound's_usual_phase": "monoclinic (P2₁/c)", "the_film's_energy_over_that_phase's_crystal_and_the_gases_meV_per_cation": {"r²SCAN+rVV10": -378.8, "r²SCAN": -420.0, "PBEsol": -351.5, "LDA": -391.3, "one-shot HSE06": -383.6, "HSE06": -384.8}, "coverage": "7.29 × (O replaced by 2 F) per nm²", "energy_of_the_change_from_the_bare_film_eV": {"for": "each (O replaced by 2 F)", "r²SCAN+rVV10": -2.904, "r²SCAN": -2.832, "PBEsol": -2.508, "LDA": -2.816, "one-shot HSE06": -2.622, "HSE06": -2.623, "methods_agree_on_the_sign": "yes"}}, "r²SCAN+rVV10_stress": {"about": "The film's stress beyond its crystal's, as the mean of its two faces. It's positive where a face would shrink, and x is along the cell's first axis.", "surface_stress_N_per_m": {"xx": 1.47, "yy": -0.19, "xy": 0.0}}, "levels_eV": {"the_top's_vacuum_over_the_bottom's": {"r²SCAN+rVV10": 0.0, "r²SCAN": 0.0, "PBEsol": 0.0, "LDA": 0.0, "HSE06": 0.0}, "about_the_edges": "Against the vacuum beside each face. The film's own edges are its last filled and first empty levels, wherever in the film they lie. The crystal's edges are those of the bulk, placed by the mean potential at the middle layers' cations, so they leave out surface states and confinement.", "the_film's_own_edges": {"r²SCAN+rVV10": {"top": {"ionisation_energy": 7.89, "electron_affinity": 3.54}, "bottom": {"ionisation_energy": 7.89, "electron_affinity": 3.54}, "gap": 4.35}, "one-shot HSE06": {"top": {"ionisation_energy": 8.63, "electron_affinity": 3.07}, "bottom": {"ionisation_energy": 8.63, "electron_affinity": 3.07}, "gap": 5.56}, "HSE06": {"top": {"ionisation_energy": 8.66, "electron_affinity": 3.2}, "bottom": {"ionisation_energy": 8.66, "electron_affinity": 3.2}, "gap": 5.46}}, "the_crystal's_edges": {"r²SCAN+rVV10": {"top": {"ionisation_energy": 7.92, "electron_affinity": 3.65}, "bottom": {"ionisation_energy": 7.92, "electron_affinity": 3.65}, "gap": 4.27}, "one-shot HSE06": {"top": {"ionisation_energy": 8.65, "electron_affinity": 3.2}, "bottom": {"ionisation_energy": 8.65, "electron_affinity": 3.2}, "gap": 5.45}, "HSE06": {"top": {"ionisation_energy": 8.69, "electron_affinity": 3.33}, "bottom": {"ionisation_energy": 8.69, "electron_affinity": 3.33}, "gap": 5.35}}, "change_in_the_crystal's_ionisation_energy_from_the_bare_film_as_the_faces'_mean": {"r²SCAN+rVV10": 0.09, "one-shot HSE06": 0.09, "HSE06": 0.12, "methods_agree_on_the_sign": "yes"}}, "r²SCAN+rVV10_structure": {"about": "Coordinations are Hoppe's effective ones, with their weighted bond lengths. An anion's charge is Bader's, with its hydrogens'. A face's anions are those down to 1.2 Å under its outer layer of cations.", "space_group_within_0.05_A": "P2_1", "its_cut_leaves_two_like_faces": true, "the_crystal": {"coordination": 6.7, "bond_A": 2.134, "bader_charge_e": 2.66, "anions": ["4 O on 3 cations at 2.09 Å, -1.31 e", "4 O on 4 cations at 2.20 Å, -1.36 e"]}, "layers_of_cations_from_the_top": {"coordination": [6.9, 6.8, 6.7, 6.7, 6.8, 6.9], "bond_A": [2.098, 2.135, 2.134, 2.134, 2.135, 2.098], "bader_charge_e": [2.77, 2.66, 2.66, 2.66, 2.66, 2.77]}, "spacings_between_them_A": [2.795, 2.258, 2.792, 2.258, 2.795], "their_changes_from_the_crystal's_percent": [0.1, 0.3, 0.0, 0.3, 0.1], "each_face's_anions_and_any_foreign_ones_inside": {"top": ["4 F on 2 cations at 2.12 Å, -0.75 e", "2 O on 3 cations at 2.08 Å, -1.29 e"], "bottom": ["4 F on 2 cations at 2.12 Å, -0.75 e", "2 O on 3 cations at 2.08 Å, -1.29 e"]}, "cell_A": [[5.209, 0.0, 0.0], [0.0, 5.268, 0.0], [0.0, 0.0, 29.4]], "fractional_positions": {"F": "0.2854 0.8676 0.7616; 0.2123 0.3626 0.7614; 0.7652 0.8118 0.7413; 0.7417 0.3086 0.7412; 0.2415 0.3331 0.2588; 0.2654 0.8300 0.2587; 0.7120 0.2786 0.2386; 0.7854 0.7735 0.2384", "Zr": "0.4577 0.5781 0.7195; 0.9602 0.7493 0.6243; 0.4600 0.7372 0.5474; 0.9600 0.9047 0.4526; 0.4602 0.8926 0.3757; 0.9577 0.0633 0.2805", "Hf": "0.0442 0.0784 0.7192; 0.5427 0.2499 0.6242; 0.0430 0.2369 0.5476; 0.5430 0.4050 0.4524; 0.0426 0.3919 0.3758; 0.5441 0.5630 0.2808", "O": "0.1730 0.7542 0.6834; 0.3271 0.2529 0.6829; 0.8367 0.0856 0.6598; 0.6612 0.5841 0.6595; 0.2608 0.0074 0.5947; 0.2441 0.5033 0.5945; 0.7446 0.9831 0.5771; 0.7599 0.4791 0.5770; 0.1566 0.8975 0.5131; 0.3395 0.3962 0.5121; 0.8396 0.2458 0.4879; 0.6567 0.7444 0.4870; 0.2598 0.1629 0.4230; 0.2446 0.6589 0.4229; 0.7440 0.1385 0.4055; 0.7608 0.6344 0.4053; 0.1611 0.0576 0.3406; 0.3363 0.5563 0.3401; 0.8270 0.3886 0.3171; 0.6731 0.8872 0.3166"}}, "notes_on_the_results": {"doubts": ["It lies on another cut of the crystal than the one that breaks the fewest bonds, on which it ended higher or left its phase. Like films may lie on either cut, and a difference between them can be mainly due to that.", "The bare film that its change counts from lies on another cut of the crystal, so that change includes rearranging the film from one cut to the other."]}, "run_times": ["a crystal's r²SCAN+rVV10 relaxation in VASP, with steps from PET-MAD (12 atoms): 255 s on 16 vCPUs (AMD EPYC).", "a search of the faces with the learned potential PET-MAD, 5 runs (36 to 40 atoms): 131 to 175 s each on 16 vCPUs (AMD EPYC, Intel Xeon).", "a film's r²SCAN+rVV10 relaxation in VASP, with steps from PET-MAD, 9 runs (36 to 40 atoms): 410 to 2,290 s each on 16 vCPUs (AMD EPYC, Intel Xeon).", "relaxations with the learned potential PET-MAD, 3 runs (36 to 40 atoms): 16 to 23 s each on 8 vCPUs (AMD EPYC, Intel Xeon).", "a film's single points in VASP, in r²SCAN+rVV10, r²SCAN, PBEsol and the LDA, with Bader's charges by critic2, 2 runs (36 to 40 atoms): 462 to 564 s each on 16 vCPUs (Intel Xeon).", "a film's one-shot HSE06 single point in VASP, after one in r²SCAN+rVV10, 2 runs (36 to 40 atoms): 367 to 462 s each on 16 vCPUs (AMD EPYC).", "a film's HSE06 single point in VASP, after one in r²SCAN+rVV10, 2 runs (36 to 40 atoms): 2,274 to 2,430 s each on 32 vCPUs (AMD EPYC, Intel Xeon).", "a crystal's single points in VASP, in r²SCAN+rVV10, r²SCAN, PBEsol and the LDA, with Bader's charges by critic2 (12 atoms): 189 s on 8 vCPUs (AMD EPYC).", "a crystal's one-shot HSE06 single point in VASP, after one in r²SCAN+rVV10, 2 runs (12 atoms): 116 to 210 s each on 8 vCPUs (AMD EPYC).", "a crystal's HSE06 single point in VASP, after one in r²SCAN+rVV10 (12 atoms): 523 s on 16 vCPUs (Intel Xeon).", "a crystal's single points in VASP, in r²SCAN+rVV10, r²SCAN, PBEsol and the LDA, with Bader's charges by critic2 (12 atoms): 322 s on 16 vCPUs (AMD EPYC).", "a crystal's HSE06 single point in VASP, after one in r²SCAN+rVV10 (12 atoms): 929 s on 32 vCPUs (AMD EPYC).", "a molecule's r²SCAN+rVV10 relaxation in VASP, and its single points in the other functionals, 2 runs (2 to 3 atoms): 457 to 496 s each on 16 vCPUs (AMD EPYC)."]}